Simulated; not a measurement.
{"formula": "TlAuS", "space_group": "Pmma", "property": "effective masses", "method": {"name": "r²SCAN+rVV10 without spin–orbit coupling or phonons, as the bare bands' conductivity masses, averaged over each edge's carriers at 300 K", "program": "The DFT code and BoltzTraP2 26.3.1", "known_error": "Our tests don't cover masses that fail their checks, or that are from a gap under 0.1 eV."}, "notes": ["The remaining notes are on the crystal's structure and ground state.", "Without spin–orbit coupling, a narrow gap in r²SCAN+rVV10 of a compound of Sb, Te, Hg or Tl can be too wide as well as too narrow."], "caution": "Some of these results are doubtful; see the notes after them.", "values": {"electron_mass_mₑ": null, "hole_mass_mₑ": null}, "structure": {"cell": {"a": 6.456, "b": 4.441, "c": 5.404}, "sites": [["Tl", "2e", 0.25, 0, 0.3019], ["Au", "2b", 0, 0.5, 0], ["S", "2f", 0.25, 0.5, 0.6918]], "relaxed_in": "r²SCAN+rVV10", "starting_structure": "a calculated one, made by putting other elements into a structure from the Materials Project or the Crystallography Open Database and relaxing it with the learned potential PET-OMat"}, "ground_state": {"method": "r²SCAN+rVV10", "program": "dft", "energy_above_hull_meV_per_atom": 22, "magnetic_order": "none"}, "notes_on_the_results": {"notes": ["Carrier masses, by BoltzTraP2 on the DFT code's bands in r²SCAN+rVV10 without spin–orbit coupling, whose gap is 0.07 eV. They are averaged over the carriers in all of a band edge's valleys at 300 K, with one relaxation time. Below, k is in the reciprocal axes of the conventional cell. The figures in these notes are only a guide, and aren't given as values.", "Electrons, whose edge lies at the zone-boundary point k = (0, 0.5, 0): 0.21 mₑ along b, 0.21 along a and 0.61 along c, with a harmonic mean of 0.27. Their density-of-states mass, with all bands and valleys, is 0.29 mₑ. At the edge's own wavevector, the next band lies 0.21 eV higher. Among the states within 0.1 eV of the edge, that vertical distance falls to about 0.14 eV.", "Holes, whose edge lies at the zone-boundary point k = (0, 0, 0.5): 0.19 mₑ along b, 0.26 along c and 0.40 along a, with a harmonic mean of 0.26. Their density-of-states mass, with all bands and valleys, is 0.25 mₑ. At the edge's own wavevector, the next band lies 0.66 eV lower. Among the states within 0.1 eV of the edge, that vertical distance falls to about 0.55 eV.", "With a gap under 0.1 eV the masses are unsure, since a slight error in the levels could close it, or change a light mass greatly."]}, "run_times": {"this_property": ["r²SCAN+rVV10 single point with band energies (6 atoms, 144 k-points, bands at 72 k-points): 9 s on 4 vCPUs (Intel Xeon).", "r²SCAN+rVV10 single point with band energies, 5 runs (6 atoms, 144 k-points): from 5 s (bands at 259 k-points) to 14 s (bands at 320 k-points) on 16 vCPUs (Intel Xeon), summing to 46 s.", "BoltzTraP2, band interpolation and Boltzmann transport (6 atoms, 3 bands, 820 irreducible k-points): 29 s on 4 vCPUs (Intel Xeon).", "Together these used 15 vCPU-minutes."]}}